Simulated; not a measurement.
{"formula": "KSrNb2O6F", "space_group": "Immm", "property": "surface energy and band edges", "of": {"face": "(0 1 2)", "termination": "F, with O at 0.32 Å beneath it as cut"}, "method": {"name": "r²SCAN on a slab", "program": "dft"}, "notes": ["The cut breaks 5.7 K–O (2.76 to 2.82 Å), 3.8 Nb–O (1.98 to 2.00 Å), 3.8 Sr–F (2.82 Å), 3.8 Sr–O (2.69 to 2.71 Å) and 1.9 Nb–F (2.41 Å) bonds per nm², for the two new faces together.", "The slab is bare and stoichiometric. A learned potential (PET-OMat) chose its cut and starting positions, from which r²SCAN relaxed it, with its middle held.", "The remaining notes are on the crystal's structure and ground state.", "The gap in r²SCAN is typically 20 to 30% too narrow, by our tests."], "caution": "Some of these results are doubtful; see the notes after them.", "structure": {"cell": {"a": 3.861, "b": 7.682, "c": 22.413}, "sites": [["K", "4i", 0, 0, 0.2351], ["Sr", "2a", 0, 0, 0], ["Sr", "2d", 0.5, 0, 0.5], ["Nb", "8l", 0, 0.2529, 0.3929], ["O", "4i", 0, 0, 0.4091], ["O", "4j", 0.5, 0, 0.0794], ["O", "8l", 0, 0.248, 0.0847], ["O", "8l", 0, 0.2743, 0.3146], ["F", "4h", 0, 0.2321, 0.5]], "relaxed_in": "r²SCAN", "starting_structure": "a measured one from the Crystallography Open Database", "slab": {"atoms": 132, "thickness_A": 19.0, "surface_cell": {"a": 3.86, "b": 27.17, "gamma": 90.0}}}, "values": {"surface_energy_J_per_m2": null, "ionisation_energy_eV": null, "electron_affinity_eV": null}, "ground_state": {"method": "r²SCAN", "program": "dft", "energy_above_hull_meV_per_atom": 1, "magnetic_order": "none"}, "notes_on_the_results": {"notes": ["More than 3.5 Å below the face, neighbouring atoms move 0.5 Å against each other as the slab relaxes, so it may no longer be a piece of this crystal. So its figures are unreliable, and none is given as a value."], "on_the_method": {"known_error": "None applies, since it gives no value."}}, "run_times": {"this_property": ["The learned potential PET-OMat, first guess at the structure, which DFT may not use (22 atoms): 15 s on 4 vCPUs (AMD EPYC).", "The learned potential PET-OMat, screening and relaxations of candidate slabs, 5 runs: from 8 s (at most 128 atoms) to 8.6 min (at most 128 atoms, 12 faces) on 16 vCPUs, summing to 17 min.", "r²SCAN relaxation in a fixed cell, 7 runs (cell with vacuum): from 9 s (22 atoms, 15 k-points, 5 steps) to 2.6 min (198 atoms, 10 k-points, 5 steps) on 16 vCPUs (AMD EPYC), summing to 9.0 min.", "r²SCAN single point, 5 runs (22 atoms): from 14 s (8 k-points, cell with vacuum) to 29 s (39 k-points) on 4 vCPUs, summing to 1.8 min.", "r²SCAN single point, 6 runs: from 17 s (44 atoms, 18 k-points, cell with vacuum) to 4.2 min (198 atoms, 24 k-points, cell with vacuum) on 16 vCPUs, summing to 9.0 min.", "r²SCAN single point with band energies, 3 runs (cell with vacuum): from 37 s (44 atoms, 18 k-points, bands at 26 k-points) to 6.0 min (198 atoms, 24 k-points, bands at 10 k-points) on 16 vCPUs (AMD EPYC), summing to 8.7 min.", "r²SCAN single point with band energies (22 atoms, 36 k-points, bands at 1 k-point): 14 s on 4 vCPUs (Intel Xeon).", "HSE06 single point (22 atoms, 36 k-points): 27 s on 16 vCPUs (AMD EPYC).", "HSE06 single point (22 atoms, 8 k-points, cell with vacuum): 19 s on 16 vCPUs (AMD EPYC).", "Together these used 12 vCPU-hours.", "These runs were for 3 cuts of its faces together."]}}